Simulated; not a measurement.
{"formula": "Ba3Sr2Ca7", "space_group": "P2/m", "property": "magnetic ground state among collinear orders", "method": {"name": "r²SCAN", "program": "dft", "known_error": "On metals with no moment on V to Ni or in an f shell in our tests, it told rightly whether a magnet has a net moment or is an antiferromagnet in 4 of 7, gave moments to 7 of 18 that have no magnetic order, and made weak magnets' moments several times too large. Its competing phases and elements may have used any of our builds. Put on one zero, their energies agreed within 0.13 meV per atom in nine of ten, but about one magnetic run in fifty ended in another state."}, "notes": ["The moments are spins alone, and a site's is that within a sphere whose radius is about 0.4 of its atom's shortest bond.", "A label such as Ba1 counts that element's sites, in the structure's order.", "The polarisation is averaged over about 0.1 eV."], "caution": "Some of these results are doubtful; see the notes after them.", "values": {"magnetic_order": "ferrimagnetic", "kind_of_order_is_decided_in_this_method": true, "net_moment_μB_per_formula_unit": 1.01, "magnetisation_T": 0.019, "site_moments_μB": {"Ba1": [0.18, -0.18], "Ba2": [0.14, -0.05], "Sr": [0.08, 0.03], "Ca2": [0.05, 0.01], "Ca3": 0.05, "Ca4": [0.13, 0.02]}, "spin_polarisation_at_fermi_level_percent": 15, "list_of_orders": [{"order": "the ground state's order (spins opposed in all of the Ba1–Ba1 pairs at 6.77 Å and all at 22.02 Å)", "energy_meV_per_magnetic_atom": -17.7}, {"order": "parallel spins on Ba1 with the smaller Ba1 opposed (0.2 μB on only half of the Ba)", "energy_meV_per_magnetic_atom": -12.9}, {"order": "spins opposed in none of the Ba1–Ba1 pairs at 6.77 Å and all at 22.02 Å", "energy_meV_per_magnetic_atom": -5.5}, {"order": "parallel spins", "energy_meV_per_magnetic_atom": 0}]}, "structure": {"cell": {"a": 6.767, "b": 4.15, "c": 22.017, "beta": 92.97}, "sites": [["Ba", "1a", 0, 0, 0], ["Ba", "2n", 0.2729, 0.5, 0.6336], ["Sr", "2m", 0.2134, 0, 0.2885], ["Ca", "1e", 0.5, 0.5, 0], ["Ca", "2m", 0.2442, 0, 0.4618], ["Ca", "2m", 0.3049, 0, 0.8286], ["Ca", "2n", 0.1923, 0.5, 0.1414]], "relaxed_in": "r²SCAN", "starting_structure": "a calculated one from the Alexandria database"}, "ground_state": {"method": "r²SCAN", "program": "dft", "energy_above_hull_meV_per_atom": 85}, "notes_on_the_results": {"notes": ["By their coarse meshes of k-points, the list's energies can be several meV off.", "Spins are parallel out to 6.62 Å, and opposed in all of the Ba1–Ca4 pairs at 6.76 Å and in all of the Ba1–Ba1 pairs at 6.77 Å. DFT often gives a metal weak moments that the real one lacks, so this one's may not be real.", "This is the lowest state found from nine collinear starts. The list's distances and energies, per magnetic atom, are from rougher runs with fewer k-points, on the structure relaxed from parallel spins. With the full k-points, this state lies 7.4 meV per magnetic atom below the state whose large Ba spins are parallel. Relaxing the crystal in its magnetic order failed or led to another order, so its structure is not its own minimum. The list leaves out the state without moments, which lies at +92. The atoms that count as magnetic here are 2/3 of the Ba and 1/7 of the Ca."]}}